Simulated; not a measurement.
{"formula": "Lu2Cu2O5", "space_group": "Pna2_1", "property": "altermagnetism and spin splitting", "method": {"name": "r²SCAN", "program": "dft", "known_error": "Its classing of a given order agreed with a second analysis for all 137 antiferromagnets in our tests, and r²SCAN overstated the largest splitting by 40% in the one metal that we set against photoemission (Yang et al., arXiv:2405.12575)."}, "notes": ["In the calculated order, spins are parallel out to 5.39 Å, and opposed in all of the Cu1–Cu2 pairs at 5.66 Å and in all at 5.81 Å. An element's sites are numbered as they come in the structure. The real crystal's pattern can be another.", "A mean splitting is over a k-mesh with points where symmetry allows no splitting, which in our tests made it typically 5% too low, and can hide most of a small one.", "The search can miss an order that alternates from cell to cell, which would be no altermagnet. In our tests on 166 altermagnets that such a search had put below all other sorts of order, a missed one cut that lead by over 25% in a quarter of them, and lay below the altermagnet in two.", "The remaining notes are on the crystal's structure and ground state.", "r²SCAN can choose the wrong magnetic order, or give one to a crystal that really has none."], "caution": "The crystal's structure or ground state is in some doubt; see the notes after the results.", "values": {"is_altermagnet": true, "largest_spin_moment_within_a_sphere_μB": 0.64, "wave_type": "d", "mean_splitting_in_the_top_1_eV_of_filled_states_eV": 0.004, "mean_splitting_in_the_bottom_1_eV_of_empty_states_eV": 0.0, "largest_splitting_in_those_filled_states_eV": 0.048, "is_clearly_below_other_sorts_of_order": true, "best_other_order_less_best_altermagnet_meV_per_magnetic_atom": 0.5}, "structure": {"cell": {"a": 10.689, "b": 3.404, "c": 12.34}, "sites": [["Lu", "4a", 0.0423, 0.2177, 0], ["Lu", "4a", 0.208, 0.2172, 0.3287], ["Cu", "4a", 0.0112, 0.3434, 0.7173], ["Cu", "4a", 0.2383, 0.1519, 0.612], ["O", "4a", 0.0712, 0.2805, 0.5665], ["O", "4a", 0.0761, 0.7243, 0.3572], ["O", "4a", 0.1247, 0.3258, 0.1645], ["O", "4a", 0.1782, 0.2142, 0.7632], ["O", "4a", 0.1742, 0.7195, 0.9722]], "relaxed_in": "r²SCAN", "starting_structure": "a measured one from the Crystallography Open Database"}, "ground_state": {"method": "r²SCAN", "program": "dft", "energy_above_hull_meV_per_atom": 33, "magnetic_order": "antiferromagnetic"}, "notes_on_the_results": {"notes": ["It is an altermagnet, of d-wave type. No translation or inversion takes one spin's atoms to the other's, but a twofold screw rotation does. So the two spins' bands are split, with a sign that changes across two surfaces through Γ. Of the orders that were searched, the best that isn't an altermagnet lies 1 meV per Cu higher. Some planes of its magnetic atoms lie 4.9 Å apart, and with the spins reversed in every other period across those it would be no altermagnet. With no atom moved, that order lies 0.5 meV per Cu higher. The energy that is given for the best other order counts that one too.", "The splittings leave out spin–orbit coupling, and are between each band and the same band of the other spin at its k-point. The largest splitting found in the top 1 eV of the filled states is 0.048 eV, between −0.38 and −0.33 eV from the valence top, at a point near k = (0.33, 0.05, 0.25). Bands are paired in order of energy, which understates a splitting where they cross. Here k is in the reciprocal axes of the conventional cell.", "The remaining notes are on the crystal's structure and ground state.", "Without a U, the gap in r²SCAN of a compound with moments on an open d shell can be several times too narrow."]}, "run_times": {"this_property": ["r²SCAN single point, 2 runs (spin-polarised): 1.9 min (36 atoms, 32 k-points) and 3.1 min (72 atoms, 16 k-points) on 16 vCPUs."]}}